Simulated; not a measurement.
{"material": "amorphous SiO₂/largely crystalline HfO₂ with an oxide layer of Pm, at 10.9×10¹⁴ cations/cm²", "family": "thinner and thicker dipole layers between amorphous silica and largely crystalline hafnia", "design": {"dopant": "Pm", "codopant": null, "share": 50, "cations": 12}, "added_cations_1e14_per_cm2": {"Pm": 10.88}, "method": "Learned potentials made this structure. NEP89 quenched the two films, and PET-MAD relaxed them, and then, with every mass set to 25 u, melted the middle of the stack at 5000 K, held it at 3200 K for 4.5 ps, cooled it to 1400 K in 9 ps and then to 100 K, and relaxed it. r²SCAN in our DFT code at 500 eV (PAW, Γ point, dipole correction) then relaxed it for up to 12 steps, towards 0.12 eV/Å. Atoms tagged 0 stayed where the potentials put them, and those tagged 2 moved as one body. The undoped stacks' and crystalline oxides' values were calculated beforehand in our DFT code, with the same PAW files. A threshold shift is the vacuum step of a blank, which is the same stack with a layer of HfO₂, less this stack's. The learned potential is poor for open 4f shells, so it melted La in place of Pm, and only the DFT relaxation tells the two apart. There Pm is trivalent, with its 4f electrons held in the core, so their levels are left out of the gap. The blank's layer has as many cations as this one. What HSE06 adds to the blank is taken from a blank with eight. No cell was tested for whether bonds still join the silica to the hafnia.", "check_against_measurements": "At this dose the method failed its check. With La, Al and Y, mean shifts from the blank were 0.37 V off, where predicting no shift gives 0.29, though the three came out in the measured order. From the stack with no layer, which wasn't the check's zero, they were 0.20 V off. The measured values were interpolated or scaled from other doses, and the other elements and quantities are unchecked at this one. No measured shift was compared for Pm.", "limits": "There is no silicon channel, gate metal or fixed charge, and the layer was put at the interface by hand. The potentials have no explicit long-range electrostatics. PET-MAD's energies favour large dipoles more than r²SCAN's do, so it probably exaggerates differences between layers. The slab's free faces can set its gap. The melt's height is fixed by an assumed volume for each oxide, which the added thickness mostly repeats.", "note": "This is one small glass. Its step scatters from glass to glass by 0.6 to 1.2 V, depending on the layer, so only the mean of many is a prediction. A state's shares are as our DFT code divides it among the atoms, and another division would give other shares.", "caution": "Some of these results are doubtful; see the notes after them.", "zero_of_the_shifts": "The blank only adds HfO₂ to HfO₂, which should shift nothing, yet its vacuum step lies 0.41 ± 0.05 V from that of the stack with no layer, for an unknown cause. So the zero of these shifts is unsure by about that much, and those from the blank were mostly more negative than the measured ones.", "threshold_shift_of_all_cells_V": {"mean": -0.833, "standard_error": 0.078, "cells": 128, "mean_from_the_stack_with_no_layer": -0.423}, "r2SCAN": {"vacuum_step_hafnia_less_silica_eV": -0.919, "slab_gap_eV": 3.973, "highest_filled_state_shares": {"O": 0.94, "Si": 0.01, "Hf": 0.0, "Pm": 0.04}, "lowest_empty_state_shares": {"O": 0.6, "Si": 0.1, "Hf": 0.06, "Pm": 0.23}, "threshold_shift_V": -1.332, "largest_force_left_eV_per_angstrom": 1.07, "dopants": {"Pm": {"effective_coordination_number": 5.48, "oxygen_bond_angstrom": 2.366, "share_of_its_oxygens_on_Si": 0.57, "share_of_its_oxygens_on_Hf": 0.4}}, "Si_O_Si_bridges": 38, "oxygens_on_one_Si": 20, "O_O_bonds": 0}, "structure_from_the_learned_potentials": {"cell_angstrom": [10.5, 10.5, 31.0], "elements": "O O O O O Si Si Si Si O Si Si O O O O O O O O Si Si O O Si Si O O O O Si O O Si Si O O Si O O Si Si Si Si O Si O O O O O O Si Si O O O Si O O O O O Si O O O O O Si O O Hf O Hf Hf Hf Hf O O O O O O O O O O O Hf O O O O O O O O O O O O O O Hf Hf Hf O O O O O Hf Hf Hf O O O O O Hf Hf Hf Hf Hf Hf O Hf O Hf Hf O O O O O Hf Hf O O Hf O O O O Pm O Pm Pm Pm O O O O O Pm Pm O Pm Pm O O Pm Pm Pm O O O O O Pm O O O", "tags": "011010011110010011100101011000111100001111111011100001110000000000111001221111211121211221222121121212211212212121211212122122221122111121222112111111111111111111111111111111", "positions_angstrom": [[1.5, 6.109, 8.758], [9.781, 2.033, 13.614], [2.052, 1.493, 9.92], [9.453, 1.032, 5.431], [0.104, 9.786, 12.036], [4.208, 8.184, 6.436], [9.647, 2.476, 6.226], [7.867, 9.695, 15.78], [9.668, 9.427, 10.751], [6.83, 9.276, 14.629], [6.873, 4.042, 9.599], [3.072, 6.487, 8.625], [7.533, 4.379, 8.127], [0.23, 4.119, 11.37], [8.498, 3.562, 5.813], [2.8, 2.696, 7.75], [8.565, 0.651, 15.453], [3.03, 7.022, 16.302], [4.694, 5.659, 12.535], [9.347, 2.106, 7.789], [7.524, 4.675, 6.541], [4.591, 7.405, 16.636], [7.769, 8.031, 7.87], [8.876, 5.565, 12.434], [6.704, 9.218, 7.9], [0.08, 6.868, 9.092], [7.336, 9.771, 17.348], [3.265, 4.152, 5.666], [8.193, 6.123, 6.156], [9.105, 8.671, 5.63], [9.342, 4.82, 11.041], [6.027, 0.131, 11.134], [9.374, 0.298, 9.903], [6.51, 9.075, 10.804], [9.963, 10.041, 5.942], [0.976, 9.902, 5.423], [5.645, 8.907, 6.715], [2.952, 1.328, 8.615], [5.987, 8.935, 9.296], [4.325, 1.149, 16.343], [1.244, 9.699, 13.245], [5.035, 6.3, 11.123], [10.079, 1.104, 14.89], [5.502, 2.225, 15.963], [9.548, 5.859, 9.811], [2.338, 2.895, 6.194], [6.191, 2.566, 9.671], [3.715, 6.604, 10.151], [6.025, 5.307, 10.2], [3.351, 7.867, 7.789], [0.69, 3.065, 6.061], [9.98, 10.101, 7.565], [4.397, 5.188, 6.304], [5.195, 1.382, 10.292], [5.782, 7.797, 11.524], [5.556, 6.636, 15.535], [5.934, 4.643, 6.101], [2.359, 10.478, 6.038], [3.961, 5.355, 7.872], [3.424, 9.337, 5.616], [2.252, 0.192, 7.67], [2.692, 1.472, 5.444], [4.458, 0.77, 8.878], [8.807, 7.499, 6.763], [10.143, 7.243, 7.626], [4.354, 6.725, 5.689], [0.036, 8.208, 10.05], [8.111, 3.804, 10.685], [8.132, 8.926, 11.126], [9.003, 0.622, 8.346], [7.481, 0.161, 7.916], [2.13, 4.333, 13.303], [3.961, 4.947, 25.148], [5.111, 3.196, 25.573], [8.055, 8.285, 21.432], [5.444, 3.219, 20.292], [0.319, 6.751, 20.327], [0.702, 10.161, 19.73], [10.361, 3.206, 25.577], [1.524, 10.252, 21.798], [9.309, 6.681, 21.773], [1.541, 3.264, 21.926], [2.669, 3.203, 25.524], [7.742, 4.456, 15.024], [5.431, 4.947, 23.759], [9.547, 5.115, 19.87], [1.538, 6.623, 21.944], [5.43, 8.449, 23.756], [10.357, 10.204, 25.572], [5.426, 6.666, 20.075], [7.916, 10.203, 25.522], [7.958, 8.453, 23.565], [5.432, 1.45, 23.754], [7.238, 10.137, 21.827], [2.666, 10.2, 25.519], [6.758, 3.214, 21.91], [1.768, 8.23, 13.603], [2.71, 1.455, 23.564], [1.518, 1.654, 19.888], [2.708, 8.454, 23.56], [6.737, 6.677, 21.825], [5.108, 10.199, 25.569], [5.106, 6.697, 25.572], [4.6, 9.03, 16.545], [8.718, 8.152, 18.109], [1.296, 10.205, 24.046], [2.896, 1.502, 21.417], [7.959, 4.951, 23.567], [10.357, 6.702, 25.573], [0.374, 10.195, 14.576], [7.914, 6.706, 25.522], [2.474, 0.249, 13.156], [6.55, 3.199, 24.047], [8.012, 1.493, 21.424], [1.3, 3.206, 24.048], [7.243, 7.865, 19.57], [9.638, 8.61, 20.171], [7.961, 1.455, 23.566], [9.017, 8.557, 15.921], [7.918, 3.203, 25.524], [2.927, 4.986, 21.459], [3.959, 8.448, 25.145], [9.209, 8.452, 25.15], [8.151, 4.98, 21.385], [6.546, 6.699, 24.048], [9.212, 4.952, 25.151], [2.665, 6.704, 25.515], [3.964, 1.449, 25.148], [4.504, 8.438, 19.853], [0.25, 3.366, 20.278], [6.547, 10.2, 24.047], [0.18, 8.454, 23.76], [6.806, 4.828, 19.777], [4.072, 10.414, 21.301], [1.715, 8.348, 19.998], [4.052, 6.73, 21.627], [9.213, 1.454, 25.151], [3.114, 8.598, 21.422], [0.182, 1.458, 23.761], [2.71, 4.949, 23.562], [1.294, 6.703, 24.044], [10.013, 9.87, 18.005], [9.231, 3.228, 21.582], [0.18, 4.953, 23.758], [0.283, 1.755, 16.153], [8.75, 1.436, 17.928], [2.1, 10.257, 18.132], [2.277, 2.216, 17.539], [5.047, 10.343, 18.74], [8.039, 6.735, 14.543], [4.314, 4.897, 19.886], [5.979, 1.73, 14.47], [0.096, 7.173, 18.131], [4.118, 1.946, 19.396], [4.295, 2.048, 11.421], [0.079, 5.077, 16.905], [3.626, 5.173, 14.737], [4.894, 3.714, 15.94], [4.681, 10.207, 14.406], [6.584, 4.897, 17.221], [8.216, 6.435, 17.11], [2.059, 4.202, 16.487], [1.267, 8.716, 16.61], [1.965, 2.395, 11.911], [7.742, 3.081, 13.372], [6.85, 1.673, 19.779], [6.68, 2.332, 17.07], [4.072, 3.172, 21.76], [10.335, 6.231, 14.881], [10.362, 3.076, 18.321], [0.858, 6.064, 12.877], [1.541, 4.984, 19.932], [9.532, 0.962, 20.222], [5.163, 6.695, 17.996]]}, "structure_after_r2SCAN": {"cell_angstrom": [10.5, 10.5, 31.0], "elements": "O O O O O Si Si Si Si O Si Si O O O O O O O O Si Si O O Si Si O O O O Si O O Si Si O O Si O O Si Si Si Si O Si O O O O O O Si Si O O O Si O O O O O Si O O O O O Si O O Hf O Hf Hf Hf Hf O O O O O O O O O O O Hf O O O O O O O O O O O O O O Hf Hf Hf O O O O O Hf Hf Hf O O O O O Hf Hf Hf Hf Hf Hf O Hf O Hf Hf O O O O O Hf Hf O O Hf O O O O Pm O Pm Pm Pm O O O O O Pm Pm O Pm Pm O O Pm Pm Pm O O O O O Pm O O O", "tags": "011010011110010011100101011000111100001111111011100001110000000000111001221111211121211221222121121212211212212121211212122122221122111121222112111111111111111111111111111111", "positions_angstrom": [[1.5, 6.109, 8.758], [10.473, 1.987, 13.248], [2.11, 1.533, 9.934], [9.453, 1.032, 5.431], [0.134, 9.822, 11.955], [4.208, 8.184, 6.436], [9.647, 2.476, 6.226], [7.868, 10.108, 15.162], [9.672, 9.42, 10.728], [6.81, 9.956, 13.993], [6.83, 4.029, 9.569], [3.072, 6.487, 8.625], [7.533, 4.379, 8.127], [0.173, 3.958, 11.204], [8.498, 3.562, 5.813], [2.8, 2.696, 7.75], [8.853, 0.964, 14.92], [3.347, 7.25, 15.763], [4.806, 5.559, 12.402], [9.347, 2.106, 7.789], [7.524, 4.675, 6.541], [4.911, 7.718, 15.993], [7.769, 8.031, 7.87], [8.944, 5.532, 12.246], [6.704, 9.218, 7.9], [0.08, 6.85, 9.068], [7.439, 10.216, 16.757], [3.265, 4.152, 5.666], [8.193, 6.123, 6.156], [9.105, 8.671, 5.63], [9.334, 4.738, 10.876], [6.024, 0.085, 11.123], [9.351, 0.29, 9.892], [6.538, 9.031, 10.791], [9.963, 10.041, 5.942], [0.976, 9.902, 5.423], [5.645, 8.907, 6.715], [2.952, 1.328, 8.615], [5.991, 8.932, 9.289], [4.526, 1.561, 15.666], [1.421, 9.64, 12.971], [5.077, 6.286, 11.046], [10.512, 1.064, 14.58], [5.728, 2.656, 15.445], [9.546, 5.785, 9.672], [2.338, 2.895, 6.194], [6.078, 2.59, 9.673], [3.72, 6.605, 10.131], [6.048, 5.35, 10.07], [3.351, 7.867, 7.789], [0.69, 3.065, 6.061], [9.98, 10.101, 7.565], [4.397, 5.188, 6.304], [5.178, 1.351, 10.296], [5.826, 7.746, 11.473], [5.883, 6.933, 14.919], [5.934, 4.643, 6.101], [2.359, 10.478, 6.038], [3.961, 5.355, 7.872], [3.424, 9.337, 5.616], [2.252, 0.192, 7.67], [2.692, 1.472, 5.444], [4.458, 0.77, 8.878], [8.807, 7.499, 6.763], [10.143, 7.243, 7.626], [4.354, 6.725, 5.689], [0.011, 8.154, 10.058], [8.076, 3.734, 10.625], [8.155, 8.893, 11.116], [9.003, 0.622, 8.346], [7.481, 0.161, 7.916], [2.249, 4.482, 12.937], [4.179, 5.301, 24.413], [5.329, 3.55, 24.838], [8.282, 8.656, 20.714], [5.65, 3.545, 19.574], [0.506, 7.118, 19.632], [0.903, 10.557, 19.057], [10.579, 3.56, 24.842], [1.702, 10.596, 21.042], [9.514, 7.034, 21.084], [1.736, 3.609, 21.193], [2.887, 3.558, 24.789], [8.34, 4.604, 14.909], [5.649, 5.301, 23.024], [9.746, 5.509, 19.17], [1.773, 7.029, 21.201], [5.648, 8.803, 23.022], [10.575, 10.559, 24.837], [5.652, 7.026, 19.382], [8.134, 10.557, 24.787], [8.176, 8.807, 22.83], [5.65, 1.804, 23.019], [7.44, 10.49, 21.131], [2.884, 10.554, 24.784], [6.956, 3.57, 21.189], [1.947, 8.154, 12.983], [2.928, 1.81, 22.829], [1.673, 2.078, 19.114], [2.926, 8.808, 22.825], [6.954, 7.028, 21.109], [5.326, 10.553, 24.834], [5.324, 7.051, 24.837], [4.733, 9.332, 16.021], [8.94, 8.484, 17.383], [1.514, 10.56, 23.311], [3.098, 1.874, 20.654], [8.177, 5.306, 22.832], [10.575, 7.056, 24.838], [0.665, 10.039, 14.412], [8.132, 7.06, 24.788], [2.55, 0.294, 12.904], [6.768, 3.554, 23.312], [8.206, 1.841, 20.714], [1.518, 3.56, 23.314], [7.508, 8.204, 18.871], [9.898, 9.002, 19.542], [8.179, 1.809, 22.831], [8.85, 8.824, 15.236], [8.136, 3.557, 24.789], [3.132, 5.331, 20.719], [4.177, 8.802, 24.41], [9.427, 8.806, 24.415], [8.356, 5.341, 20.67], [6.764, 7.053, 23.313], [9.43, 5.306, 24.416], [2.883, 7.058, 24.78], [4.182, 1.803, 24.413], [4.717, 8.777, 19.13], [0.413, 3.737, 19.542], [6.765, 10.555, 23.312], [0.398, 8.808, 23.025], [7.024, 5.148, 19.056], [4.23, 10.758, 20.574], [1.936, 8.679, 19.154], [4.257, 7.081, 20.91], [9.431, 1.809, 24.416], [3.308, 8.924, 20.656], [0.4, 1.812, 23.026], [2.928, 5.303, 22.827], [1.512, 7.057, 23.309], [10.3, 10.147, 17.314], [9.428, 3.585, 20.86], [0.398, 5.307, 23.023], [0.722, 1.76, 15.797], [8.864, 1.68, 17.353], [2.579, 10.656, 17.635], [2.575, 2.566, 16.908], [5.079, 10.677, 17.949], [8.226, 6.866, 14.149], [4.536, 5.242, 19.192], [6.302, 2.328, 13.946], [0.311, 7.478, 17.464], [4.293, 2.301, 18.699], [4.361, 1.866, 11.579], [0.134, 5.394, 16.379], [3.694, 5.422, 14.398], [5.062, 4.116, 15.575], [4.844, 10.964, 13.522], [6.844, 5.196, 16.692], [8.464, 6.718, 16.549], [2.129, 4.491, 15.926], [1.878, 8.915, 16.42], [1.893, 2.412, 11.914], [8.365, 3.112, 13.344], [7.056, 1.99, 19.092], [6.886, 2.703, 16.568], [4.278, 3.51, 21.045], [10.492, 6.485, 14.388], [10.234, 3.443, 17.638], [0.921, 6.117, 12.474], [1.729, 5.329, 19.215], [9.721, 1.279, 19.526], [5.492, 7.0, 17.348]]}, "notes_on_the_results": {"known_limit": "Where our DFT code holds a lanthanide's 4f shell in the core, it uses pslibrary's PAW files with an added f projector. That projector was set by agreement with VASP, so a repeat in VASP isn't wholly independent. "}, "run_times": ["melt and quench of 2 cells with the learned potential PET-MAD, 64 runs (174 atoms): 4,081 to 6,000 s each on 4 vCPUs (AMD EPYC).", "r²SCAN relaxation in our DFT code, 128 runs (174 atoms): 169 to 997 s each on 16 vCPUs (AMD EPYC, Intel Xeon).", "HSE06 single point in our DFT code, 4 runs (174 atoms): 548 to 1,548 s each on 16 vCPUs (AMD EPYC, Intel Xeon)."]}